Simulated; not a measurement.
{"formula": "SrZn2In2", "space_group": "I4/mmm", "property": "plasma frequency and Fermi velocity", "method": {"name": "r²SCAN", "program": "The DFT code and BoltzTraP2 26.3.1", "known_error": "In our tests on 28 metals, its plasma frequencies missed the measured ones by 13% in the median and were mostly too high, most of all in the magnets Fe and FeSn, at 1.7 and 2.6 times the measured."}, "notes": ["BoltzTraP2 interpolated the bands from 153 irreducible k-points. The sums over the Fermi surface are at 300 K, without spin–orbit coupling. The plasma frequency is Drude's, unscreened. All electrons are taken to have one mean free path λ, which isn't calculated. Correlations that make electrons heavier are left out."], "caution": "The crystal's structure or ground state is in some doubt; see the notes after the results.", "values": {"plasma_frequency_eV": 5.8, "rms_fermi_velocity_1e5_m_per_s": 9.54, "resistivity_times_mean_free_path_1e-16_ohm_m2": 14.3, "lowest_plasma_frequency_eV": 5.69, "highest_plasma_frequency_eV": 6.01, "resistivity_times_mean_free_path_along_best_axis_1e-16_ohm_m2": 14.2, "resistivity_times_mean_free_path_along_worst_axis_1e-16_ohm_m2": 14.3}, "structure": {"cell": {"a": 4.583, "c": 11.529}, "sites": [["Sr", "2a", 0, 0, 0], ["Zn", "4d", 0, 0.5, 0.25], ["In", "4e", 0, 0, 0.3763]], "relaxed_in": "r²SCAN", "starting_structure": "a calculated one from the Alexandria database"}, "ground_state": {"method": "r²SCAN", "program": "dft", "energy_above_hull_meV_per_atom": 77, "magnetic_order": "none"}, "notes_on_the_results": {"notes": ["The plasma frequency is 5.69 eV in the ab plane and 6.01 along c, with a root mean square of 5.80. On their own k-mesh, these sums have 0.34 states per eV and atom at the Fermi level.", "The resistivity times λ is 14.3 × 10⁻¹⁶ Ω m² in the ab plane and 14.2 along c, with a harmonic mean of 14.3.", "The remaining notes are on the crystal's structure and ground state.", "Another structure of this formula, one built by analogy with a form of SrHg₂In₂, in space group I4/mmm too but with its atoms arranged differently, lies 53 meV per atom below the crystal."]}, "run_times": {"this_property": ["r²SCAN single point with band energies, 3 runs (5 atoms, 400 k-points): from 9 s (bands at 65 k-points) to 32 s (bands at 320 k-points) on 4 vCPUs (Intel Xeon), summing to 61 s.", "BoltzTraP2, band interpolation and Boltzmann transport, 2 runs (5 atoms, 3 bands): 8 s (153 irreducible k-points) and 9 s (65 irreducible k-points) on 4 vCPUs (AMD EPYC).", "Together these used 5.2 vCPU-minutes."]}}